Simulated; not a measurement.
{"step": "Co(iPr-amd)2* → Co(CH3CH(CH3)NC(CH3)NC(CH3)CH3)(iPr-amd)* + H*", "covered_by": "Si*, 22 in the cell, or 14.1 a nm²", "abbreviations": {"iPr-amd": "N,N'-diisopropylacetamidinate, C8H17N2"}, "face": "CoSi(100)", "about": "Part of a network of reactions for the thermal atomic layer deposition of CoSi on itself. The slab was cut from the crystal at rev-vdW-DF2's lattice (a = 4.419 Å), and is 7.5 Å thick, with its lowest 50% of atoms held and Co and Si outermost. In rev-vdW-DF2 it had the lowest surface energy, by only 1 to 3%, of 29 endings of 6 low-index faces that aren't polar, each in its smallest cell, at chemical potentials midway between those of the film's equilibria with its two neighbouring solids. In rev-vdW-DF2's tests of this slab with Cl, CO and an adatom, a finer k-mesh than the energies' moved an energy of adsorption by up to 0.008 eV (0.5%), a wider cell (where the site was the same) by 0.005 eV (0.3%), and more held layers by 0.01 eV (0.7%), where the percentages are of those energies' mean size. The clean slab has no moment in rev-vdW-DF2, but r²SCAN+rVV10 has a magnetic state that is 20 meV an atom lower, which isn't used.", "method": "Plane-wave PAW DFT in our DFT code. rev-vdW-DF2 made the structures and vibrations, from starts that learned potentials proposed, and r²SCAN+rVV10, optB88-vdW and RPBE are single points on those structures. optB88-vdW is close kin to rev-vdW-DF2, so their agreement shows little. RPBE has no dispersion, so it binds large fragments too weakly, to the slab and to each other. A star marks what is adsorbed. Energies are electronic, with no zero-point energy unless they say so. PET-MAD ran with D3 dispersion. The slab is Co64Si64, with its lowest 64 atoms held, in a cell of 1.56 nm² by 30 Å, with a dipole correction. Its k-mesh is 2×2 shifted for structures and 2×2 shifted for energies, which are extrapolated from a Gaussian smearing of 0.2 eV. Each energy had a search for lower electronic states. rev-vdW-DF2's also tested for a magnet, and the other methods have spin only where it found one. In a bond or a structure the slab's atoms are marked (s) and the layer's (l), and z is from the slab's highest atom under the layer alone. Atoms count as bonded within 1.22 times the sum of their covalent radii plus 0.1 Å, and hollows of different stacking aren't told apart. Wavenumbers are with the slab held still, so by the reduced mass the stretch of a bond to one of its atoms is too low, by up to about half where that atom is much the lighter. The layer is held still too, so the stretch of a heavy atom's bond to one of its light atoms can be several times too low. The layer serves as the surface. Its atoms stay near their places in the lowest arrangement found in which all touch the slab, and none of the slab's moves by over about 1.8 Å. Each energy is taken against that layer alone. Whatever the equation names is added to the whole layer. Whether such a layer would form, or last at a process's temperature, isn't tested here. Each reactant and product is at its lowest found, in a cell of its own with the whole layer. But Co(iPr-amd)2* was sought by landing the free molecule, so a lower form may lie behind a barrier. A path may pass through such a form, and the values still count from the given one.", "the_layer_alone_in_rev-vdW-DF2": {"copies_by_their_bonds": {"Si to 1 Co and 1 Si": 10, "Si to 2 Co and 2 Si": 4, "Si to 2 Co and 3 Si": 2, "Si to 1 Co": 2, "Si to 2 Co and 1 Si": 2, "Si to 1 Si": 2}, "contacts_of_bonding_length_between_copies": {"Si–Si": 30}}, "search": "The learned potential PET-MAD began 18 scans and 40 guesses with the bonds half made, and refined the lowest. Another search began from a low pose of Co(iPr-amd)2* that DFT had relaxed, and DFT also tried pulling that apart. DFT tried only the lowest few paths, and a lower one may exist. Moves between sites are taken to be faster than the step.", "known_errors": ["Against 15 barriers of small molecules on Ru, Rh, Ir and NiAl, derived from measurements (three are those of functionals that match molecular beams, one of them RPBE), the mean absolute error was 0.41 eV (46% of the mean size) in rev-vdW-DF2, 0.50 (55%) in r²SCAN+rVV10, 0.35 (39%) in optB88-vdW and 0.16 (18%) in RPBE. On average rev-vdW-DF2 put the 7 from the gas 0.56 eV (77%) too low, the 5 splittings on the surface 0.29 eV (31%) too low and the 3 recombinations 0.28 eV (22%) too high. In rev-vdW-DF2, 29 differences between them of over 0.2 eV (0.87 on average) were 58% off, and 86% had the right sign. So rev-vdW-DF2 missed our pass mark (0.2 eV and 25%, with differences under 50% off and 85% right in sign). RPBE met it. Trends between faces are barely tested. No measured case had a halogen, a precursor or a large ligand, or was on Mo or a silicide.", "In all 26 whole reactions that were checked against tabulated enthalpies (of metal halides, carbonyls and RuO₄), all four methods put the way from the gaseous precursor to the film too far uphill, by a mean 1.6 to 1.9 eV a molecule (47% to 57% of the mean size). Their spread doesn't show this error, and how it's shared among the steps is unknown.", "That check is of clean faces. Among spectators only two values were checked, water's binding among O on Ru and CO's barrier to burning among O on Rh (with 0.44 of a layer, against the measured 0.5), and the mean absolute error was 0.18 eV (20% of the mean size) in rev-vdW-DF2, 0.33 (37%) in r²SCAN+rVV10, 0.18 (21%) in optB88-vdW and 0.27 (30%) in RPBE. These are too few for a pass.", "A lower arrangement may exist. A fragment that is no step's reactant has seldom had such a start.", "Of 161 random states and tops on covered faces, a search twice as long from another seed found one lower by over 0.1 eV for 29 (18%), by 1.12 eV at most, and only a higher one for 25. It found one for 1 of the 2 that had none.", "In 14 random cases with no spin in the narrower cells, VASP's r²SCAN+rVV10 gave the saddles' heights over their two ends within 0.008 eV of this program's on average (1.0% of their mean size), and 0.04 eV at worst."], "outcome": "The top is a saddle that was converged on DFT's forces, with a negative curvature along its mode. DFT relaxations from its two sides gave the structures before and after it. Those could stop at 0.05 eV/Å, so either may be a shelf and no true minimum. It's the highest point of a path of several stages, not all of which DFT followed.", "top_above_the_reactants_eV": {"covered": {"rev-vdW-DF2": 1.45, "r²SCAN+rVV10": 1.44, "optB88-vdW": 1.42, "RPBE": 1.65, "range": "0.23 eV, 15% of their mean size (0.03 eV without RPBE)"}, "clean": {"rev-vdW-DF2": 0.78, "r²SCAN+rVV10": 0.84, "optB88-vdW": 0.83, "RPBE": 0.84}}, "top_above_the_free_molecule_eV": {"covered": {"rev-vdW-DF2": -0.94, "r²SCAN+rVV10": -0.19, "optB88-vdW": -1.27, "RPBE": 2.63, "range": "3.90 eV, 310% of their mean size (1.08 eV without RPBE)", "signs": "differ, but only by RPBE's"}, "clean": {"rev-vdW-DF2": -3.57, "r²SCAN+rVV10": -3.15, "optB88-vdW": -3.6, "RPBE": 0.58}}, "rise_of_the_top_from_the_clean_face_eV": {"rev-vdW-DF2": 2.63, "r²SCAN+rVV10": 2.96, "optB88-vdW": 2.33, "RPBE": 2.04, "range": "0.92 eV, 37% of their mean size (0.63 eV without RPBE)", "signs": "agree"}, "rates": {"about": "By transition-state theory, at kT/h over the highest in free energy of the top and the two sides, with no tunnelling, diffusion or count of equivalent paths. Where two fragments meet, a constant is per site, and is to be multiplied by both coverages. The adsorbate's atoms vibrate harmonically on a rigid slab, with imaginary modes and those under 50 cm⁻¹ raised to that, which understates the entropy of what is loosely bound. They leave out the layer's own vibrations and the entropy of its arrangements. The products apart have no energy here, so no rise to them is counted.", "°C": [200, 300, 400], "forward": {"rev-vdW-DF2_zero_point_change_to_the_top_eV": -0.12, "rev-vdW-DF2_prefactor_over_the_top_at_300_°C_per_s": "2.0e+12", "log10_rate_constant_per_s": {"rev-vdW-DF2": [-1.9, 0.6, 2.4], "r²SCAN+rVV10": [-1.8, 0.7, 2.4], "optB88-vdW": [-1.6, 0.8, 2.6], "RPBE": [-4.0, -1.1, 0.9], "range": [2.4, 1.9, 1.7], "range_without_RPBE": [0.3, 0.2, 0.2]}}, "from_the_gas": {"about": "Of an ideal gas that is trapped at every collision, and then either leaves or takes this step, on 15 sites a nm².", "collisions_per_site_and_s_at_10_Pa": [4400.0, 4000.0, 3700.0], "log10_chance_per_collision": {"rev-vdW-DF2": [0.0, -0.4, -1.4], "r²SCAN+rVV10": [-6.3, -6.7, -7.0], "optB88-vdW": [0.0, 0.0, 0.0], "RPBE": [-36.3, -31.5, -28.1], "range": [36.3, 31.5, 28.1], "range_without_RPBE": [6.3, 6.7, 7.0]}}}, "in_rev-vdW-DF2": {"apart": {"Co(iPr-amd)2*": "Co to 3 Si; N to 1 Si (×2)", "H*": "H to 1 Si"}, "along_the_path": {"before": {"eV_against_the_top_on_the_structures_mesh": -1.17, "parting_C35–H36_Å": 1.11, "bonded": "Co to 2 Si; N to 1 Si"}, "top": {"eV_against_the_top_on_the_structures_mesh": 0.0, "parting_C35–H36_Å": 1.74, "bonded": "Co to 1 Si; N to 1 Si; H to 1 Si"}, "after": {"eV_against_the_top_on_the_structures_mesh": -0.36, "parting_C35–H36_Å": 2.98, "bonded": "Co to 1 Si; N to 1 Si; H to 1 Si"}}, "at_the_top": {"bonds_to_the_slab_Å": {"Co1–Si(l)": [2.41], "N7–Si(l)": [1.94], "H36–Si(l)": [1.64]}, "own_bonds_Å": {"C2–C6": 1.5, "Co1–N7": 2.11, "C6–N7": 1.41, "N7–C8": 1.5, "C8–C10": 1.53, "C8–C14": 1.53, "Co1–N18": 1.93, "C6–N18": 1.3, "N18–C19": 1.48, "C19–C21": 1.53, "C19–C25": 1.53, "C29–C33": 1.5, "Co1–N34": 2.11, "C33–N34": 1.37, "N34–C35": 1.36, "C35–C37": 1.5, "C35–C41": 1.52, "Co1–N45": 1.88, "C33–N45": 1.32, "N45–C46": 1.47, "C46–C48": 1.53, "C46–C52": 1.53}, "bader_charge_e": -0.6, "bader_charges_e": {"Co1": 0.72, "C2": 0.01, "C6": 0.92, "N7": -1.29, "C8": 0.32, "C10": 0.01, "C14": 0.01, "N18": -1.09, "C19": 0.32, "C21": 0.01, "C25": 0.03, "C29": 0.01, "C33": 0.96, "N34": -1.15, "C35": 0.48, "C37": 0.02, "C41": 0.03, "N45": -1.09, "C46": 0.36, "C48": 0.02, "C52": 0.01}, "work_function_eV": {"the_layer_alone": 4.49, "with_it": 2.95}, "wavenumbers_cm-1": "552i 52 53 65 77 82 84 88 100 105 110 116 126 128 133 136 148 159 172 179 190 211 213 219 221 229 230 236 244 248 255 261 274 282 286 289 316 323 337 354 375 392 401 412 428 434 451 465 495 533 551 561 605 650 658 686 765 790 800 817 847 863 871 896 899 901 918 923 925 927 939 940 946 964 975 988 999 1000 1018 1068 1094 1106 1109 1114 1124 1128 1148 1155 1156 1196 1221 1237 1279 1292 1297 1305 1319 1335 1338 1338 1343 1344 1346 1348 1353 1358 1361 1364 1369 1388 1405 1407 1410 1411 1413 1415 1423 1425 1429 1431 1432 1436 1443 1444 1446 1447 1450 1451 1456 1460 1522 1555 2882 2899 2900 2924 2929 2931 2937 2941 2942 2943 2944 2951 2964 2987 2993 2996 2998 3001 3002 3003 3003 3004 3006 3007 3014 3015 3018 3021 3023 3029 3044 3059 3066", "structure_Å": "Co1 0.00 0.00 4.33; C2 -3.14 -2.28 5.15; H3 -2.93 -3.34 4.97; H4 -4.02 -2.00 4.56; H5 -3.41 -2.17 6.22; C6 -1.98 -1.41 4.80; N7 -2.11 -0.07 4.37; C8 -2.87 0.88 5.24; H9 -2.80 1.84 4.69; C10 -4.36 0.58 5.42; H11 -4.86 1.49 5.77; H12 -4.83 0.29 4.47; H13 -4.54 -0.22 6.16; C14 -2.16 1.04 6.58; H15 -1.10 1.31 6.44; H16 -2.64 1.84 7.17; H17 -2.20 0.11 7.16; N18 -0.72 -1.74 4.74; C19 -0.32 -3.15 4.95; H20 -1.10 -3.76 4.46; C21 1.00 -3.53 4.28; H22 1.20 -2.89 3.40; H23 1.87 -3.46 4.95; H24 0.95 -4.57 3.92; C25 -0.30 -3.49 6.45; H26 0.43 -2.86 6.98; H27 -1.29 -3.34 6.91; H28 -0.02 -4.54 6.58; C29 3.32 2.01 5.13; H30 3.34 2.47 6.13; H31 4.14 1.28 5.07; H32 3.51 2.78 4.38; C33 2.02 1.33 4.84; N34 0.86 1.92 4.40; C35 0.59 3.25 4.47; H36 1.24 4.13 3.11; C37 -0.84 3.64 4.25; H38 -1.34 2.97 3.54; H39 -0.92 4.67 3.87; H40 -1.38 3.60 5.22; C41 1.30 4.18 5.44; H42 1.15 3.82 6.47; H43 2.37 4.30 5.27; H44 0.84 5.18 5.36; N45 1.78 0.03 4.94; C46 2.58 -0.92 5.72; H47 1.91 -1.78 5.83; C48 2.87 -0.42 7.14; H49 3.64 0.36 7.16; H50 1.95 -0.04 7.61; H51 3.24 -1.26 7.75; C52 3.84 -1.43 5.01; H53 4.62 -0.66 4.92; H54 3.60 -1.77 3.99; H55 4.26 -2.28 5.56; Si(l) -0.03 -0.28 1.94; Si(l) -2.36 0.10 2.45; Si(l) 1.90 4.83 1.78"}}, "notes": ["Each method takes the free molecule at its own lowest spin, with 1 unpaired electron in rev-vdW-DF2, but 3 in r²SCAN+rVV10 and 3 in RPBE. On the surface they all began from rev-vdW-DF2's spin, so one that favours another may bind it too weakly, by up to several tenths of an eV.", "Co(iPr-amd)2* is bound differently on the clean face (Co to 3 Co and 2 Si; N to 1 Si (×2); N to 1 Co (×2)), so the two faces' values are of unlike states.", "The two faces' tops are bound in unlike ways, so their difference includes a change of path.", "In RPBE the reactant lies above the free molecule at this structure, so barriers and rates from that state mean little there."], "doubts": ["Some of these results are doubtful; see the notes after them."], "notes_on_the_results": {"doubts": ["Co(iPr-amd)2* moves an atom of the slab or the layer by 0.91 Å, so it doesn't simply lie on the face as that was cut.", "Co(iPr-amd)2* has a moment, but r²SCAN+rVV10 would make the whole slab a magnet. So that method ran without spin, and its energy includes rev-vdW-DF2's change with spin, of -0.09 eV.", "Co(iPr-amd)2* on the clean face has a moment, but r²SCAN+rVV10 would make the whole slab a magnet. So that method ran without spin, and its energy includes rev-vdW-DF2's change with spin, of -0.08 eV.", "The top moves an atom of the slab or the layer by 0.88 Å, so it doesn't simply lie on the face as that was cut.", "The clean face's top has a moment, but r²SCAN+rVV10 would make the whole slab a magnet. So that method ran without spin, and its energy includes rev-vdW-DF2's change with spin, of -0.00 eV."]}, "run_times": ["a search for a fragment's layers with the learned potential PET-MAD (160 atoms): 7,965 s on 16 vCPUs (AMD EPYC).", "anneals by molecular dynamics, and relaxations with a learned potential, and not DFT (150 atoms): 121 s on one shared H100.", "relaxations with a learned potential, and not DFT (150 atoms): 2 s on one shared H100.", "rev-vdW-DF2 relaxation of a slab in our DFT code, 5 runs (150 atoms): 144 to 388 s each on 16 vCPUs (AMD EPYC, Intel Xeon).", "rev-vdW-DF2 single point on a slab in our DFT code, with a search for lower electronic states, 4 runs (150 to 205 atoms): 52 to 1,155 s each on 16 vCPUs (AMD EPYC).", "a search for a fragment's poses with the learned potential PET-MAD (205 atoms): 3,063 s on 16 vCPUs (Intel Xeon).", "a search for a step's saddles with the learned potential PET-MAD, 2 runs (205 atoms): 8,881 to 10,952 s each on 16 vCPUs (AMD EPYC, Intel Xeon).", "rev-vdW-DF2 search for a saddle and its ends in our DFT code, with the learned potential PET-MAD choosing the steps, 3 runs (205 atoms): 12,661 to 37,539 s each on 16 vCPUs (AMD EPYC, AMD EPYC 9755, Intel Xeon).", "r²SCAN+rVV10 single point on a slab in our DFT code, with a search for lower electronic states, 2 runs (150 to 205 atoms): 496 to 1,040 s each on 16 vCPUs (Intel Xeon).", "optB88-vdW single point on a slab in our DFT code, with a search for lower electronic states, 2 runs (150 to 205 atoms): 60 to 89 s each on 16 vCPUs (AMD EPYC, Intel Xeon).", "RPBE single point on a slab in our DFT code, with a search for lower electronic states, 2 runs (150 to 205 atoms): 80 to 121 s each on 16 vCPUs (AMD EPYC, Intel Xeon).", "rev-vdW-DF2 force constants of an adsorbate by finite differences in our DFT code, 10 runs (205 atoms): 2,813 to 6,216 s each on 16 vCPUs (Intel Xeon)."]}